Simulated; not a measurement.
{"formula": "BaCu2SiS4", "space_group": "I222", "property": "refractive index and optical absorption", "method": {"name": "r²SCAN by independent particles, moved to HSE06's gap, without excitons, local fields, phonons or spin–orbit coupling", "program": "dft", "known_error": "In our tests on 54 crystals with direct gaps over 1.2 eV, it missed the refractive index measured below the gap by 3% on average, while Abbe numbers were about a quarter too high, and absorption near the edge was often only half the measured."}, "notes": ["The onsets share the error of HSE06's gap. In our tests on 80 compounds of Cu or Ag, HSE06 missed the measured gap by 0.35 eV on average, and was usually too narrow.", "Coordinates of k are in the reciprocal axes of the conventional cell.", "The remaining notes are on the crystal's structure and ground state.", "r²SCAN puts Cu's and Ag's filled d levels too high, so such a compound's gap is typically 0.6 to 1.1 eV too narrow, and can close."], "values": {"refractive_index_at_long_wavelengths": 2.32, "electronic_permittivity": 5.39, "refractive_index_at_589_nm": 2.45, "refractive_index_at_589_nm_by_polarisation": {"along a": 2.47, "along b": 2.42, "along c": 2.47}, "birefringence_at_long_wavelengths": 0.051, "birefringence_at_589_nm": 0.055, "abbe_number": null, "onset_of_direct_absorption_at_1_per_μm_eV": 2.94, "onset_above_band_gap_eV": 0.75, "onset_of_direct_absorption_at_10_per_μm_eV": 3.54, "direct_absorption_at_589_nm_per_μm": 0, "efficiency_of_an_ideal_solar_cell_0.5_μm_thick_by_direct_absorption_percent": 9.4}, "structure": {"cell": {"a": 6.107, "b": 7.279, "c": 8.046}, "sites": [["Ba", "2a", 0, 0, 0], ["Cu", "4j", 0, 0.5, 0.1627], ["Si", "2c", 0, 0, 0.5], ["S", "8k", 0.2029, 0.1678, 0.6554]], "relaxed_in": "r²SCAN", "starting_structure": "a calculated one, made by putting other elements into a structure from the Materials Project or the Crystallography Open Database and relaxing it with the learned potential PET-OMat"}, "ground_state": {"method": "r²SCAN", "program": "dft", "energy_above_hull_meV_per_atom": 39, "magnetic_order": "none"}, "notes_on_the_results": {"notes": ["Every transition is moved up by 0.81 eV, which makes the least direct gap 2.19 eV, as in HSE06. That is also its band gap.", "The transition across r²SCAN's least direct gap, at the zone-boundary point k = (0, 0, 1), is weak: its Kane energy 2|p|²/m is 0.29 eV, as a mean over polarisations (0.00 along a, 0.00 along b and 0.87 along c). The first transition at that point whose mean Kane energy is 1 eV or more lies 1.17 eV higher.", "Direct absorption that is under 1 per μm, but can still matter in a thick piece, begins at the least direct gap of 2.19 eV.", "Some polarisation reaches 1 per μm at 2.26 eV, and at 3.34 eV all of them do, a spread of 1.07 eV. By axis, it is first reached at 3.16 eV along a, 3.34 eV along b and 2.26 eV along c.", "Up to 9 eV, the mean ε₂, smoothed, has peaks of 3.3 at 4.0 eV, 5.8 at 4.8 eV, 8.3 at 7.2 eV and 7.8 at 8.3 eV.", "The mean index rises by 0.1044 from 656 to 486 nm, for an Abbe number of 13.9, which doesn't count, since the crystal absorbs at or near those wavelengths.", "Sunlight (AM1.5G) offers 10.9 mA/cm² above the band gap of 2.19 eV, of which a film 500 nm thick on a mirror, with no reflection at its front, absorbs 5.4. With only the radiative loss of a perfect absorber with that gap, a film's efficiency would be 9.4%."]}, "run_times": {"this_property": ["HSE06 single point with band energies (8 atoms, 5×5×5 k-mesh, bands at 1 k-point): 32 s on 16 vCPUs (AMD EPYC).", "r²SCAN single point with independent-particle optics, 2 runs (8 atoms, 96 k-points): 15 s (1 k-point for the optics, 18 empty bands) and 3.4 min (39 empty bands) on 4 vCPUs (AMD EPYC).", "Together these used 23 vCPU-minutes."]}}